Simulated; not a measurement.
{"formula": "CoNi2", "space_group": "P-3m1", "property": "magnetic ground state among collinear orders", "method": {"name": "r²SCAN", "program": "dft", "known_error": "On metals of V to Ni other than oxides and halides in our tests, it told rightly whether a magnet has a net moment or is an antiferromagnet in 82 of 96, made strong magnets' net moments 14% too large on average, and gave moments to 13 of 22 that have no magnetic order. Its competing phases and elements may have used any of our builds. Put on one zero, their energies agreed within 0.13 meV per atom in nine of ten, but about one magnetic run in fifty ended in another state."}, "notes": ["The moments are spins alone, and a site's is that within a sphere whose radius is about 0.4 of its atom's shortest bond.", "Moments that are too large can reverse the polarisation's sign, as they do in iron.", "r²SCAN puts the magnetic metals Cr, Fe and Co too low in energy beside many of their compounds, so one that has been made can seem unstable, most of all where that element is among its competing phases.", "In our tests r²SCAN made most magnetic metals' net moments too large, a few by over half. A weak moment can be several times too large, and even a large one may not be real."], "caution": "Some of these results are doubtful; see the notes after them.", "values": {"magnetic_order": "ferromagnetic", "kind_of_order_is_decided_in_this_method": true, "net_moment_μB_per_formula_unit": 3.3, "magnetisation_T": 1.21, "site_moments_μB": {"Co": 1.99, "Ni": 0.78}, "spin_polarisation_at_fermi_level_percent": -72, "list_of_orders": [{"order": "parallel spins", "energy_meV_per_magnetic_atom": 0}, {"order": "spins opposed in none of the Co–Co pairs at 2.45 Å and half of the Ni–Ni pairs at 2.48 Å", "energy_meV_per_magnetic_atom": 13.4}, {"order": "spins opposed in none of the Co–Co pairs at 2.45 Å and all of the Ni–Ni pairs at 2.48 Å", "energy_meV_per_magnetic_atom": 29}]}, "structure": {"cell": {"a": 2.455, "c": 6.081}, "sites": [["Co", "1a", 0, 0, 0], ["Ni", "2d", "1/3", "2/3", 0.3324]], "relaxed_in": "r²SCAN", "starting_structure": "a calculated one from the Alexandria database"}, "ground_state": {"method": "r²SCAN", "program": "dft", "energy_above_hull_meV_per_atom": 19}, "notes_on_the_results": {"notes": ["By their coarse meshes of k-points, the list's energies can be several meV off.", "The polarisation is averaged over about 0.1 eV, and is negative since it favours the minority spin.", "Another structure of this formula, one from Alexandria in space group Immm, lies 13 meV per atom below the crystal.", "This is the lowest state found from 11 collinear starts. The list's distances and energies, per Co or Ni atom, are from rougher runs with fewer k-points, on the structure relaxed from parallel spins. With the two compared states relaxed and with the full k-points, the best other state of short period (spins opposed in none of the Co–Co pairs at 2.45 Å and all of Ni–Ni at 2.48 Å) lies 29 meV per Co or Ni atom higher. An order that turns over less often, as with two layers up and two down, or unevenly, as with one spin in four, lies closer to parallel spins, at +13.5 meV per Co or Ni atom with the full k-points, but isn't counted as the best other state. The list leaves out further states, from +158 up."]}}